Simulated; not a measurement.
{"formula": "Pr5C2Cl9", "space_group": "P-1", "property": "dielectric response", "method": {"name": "r²SCAN perturbation theory, at 0 K", "program": "our DFT code", "known_error": "In our tests against measurements, in r²SCAN, electronic permittivities of main-group and closed-shell compounds were typically 4% too high (65 crystals), but no tested crystal had 4f in the core without being an oxide."}, "notes": ["The indices and the reflectance, at normal incidence, hold well below the gap and above the vibrations, and the polarisability is by Clausius and Mossotti's relation. A single permittivity is a mean over directions, and the single index and the reflectance follow from the mean electronic permittivity. The principal indices are listed lowest first, and the birefringence is their spread.", "Tensors have x along a and y in the plane of a and b, and a Born tensor is that of the atom at its site's listed position, with a row for each direction of the field. An element's sites are numbered in the structure's order.", "The listed frequencies are harmonic, at Γ and transverse, with each degenerate set given once, and a negative one is imaginary. Stability away from Γ wasn't calculated.", "The remaining notes are on the crystal's structure and ground state.", "Pr is calculated as trivalent, with its 4f electrons held in the core, so their moment and levels are left out. Its PAW file is pslibrary's, regenerated with an added f projector that was set by agreement with VASP.", "The gap of a halide in r²SCAN is typically 25 to 35% too narrow, by our tests."], "values": {"static_permittivity": null, "electronic_permittivity": 4.9, "ionic_permittivity": null, "refractive_index": 2.21, "principal_refractive_indices": [2.119, 2.134, 2.377], "birefringence": 0.258, "reflectance_below_the_gap": 0.143, "electronic_polarisability_Å3_per_formula_unit": 52.7, "static_permittivity_tensor": null, "electronic_permittivity_tensor": [[4.53, 0.02, -0.08], [0.02, 4.53, 0.12], [-0.08, 0.12, 5.63]], "born_charges_e": [{"site": "Pr1", "mean": 3.45, "tensor": [[2.69, 0.25, -0.36], [0.11, 2.95, 0.21], [-0.42, 0.29, 4.7]]}, {"site": "Pr2", "mean": 3.39, "tensor": [[4.46, -0.15, -0.17], [-0.28, 3.06, -0.25], [-0.13, -0.11, 2.64]]}, {"site": "Pr3", "mean": 3.63, "tensor": [[2.78, -0.18, -0.22], [-0.31, 2.96, 0.12], [-0.37, 0.21, 5.14]]}, {"site": "Pr4", "mean": 3.24, "tensor": [[3.55, 0.62, 0.2], [0.72, 3.75, 0.04], [0.14, 0.22, 2.42]]}, {"site": "Pr5", "mean": 3.24, "tensor": [[3.23, -0.29, -0.22], [-0.28, 3.94, 0.04], [-0.31, 0.32, 2.55]]}, {"site": "C1", "mean": -2.12, "tensor": [[-1.99, -0.12, 0.1], [-0.16, -1.75, -0.03], [0, -0.32, -2.61]]}, {"site": "C2", "mean": -2.24, "tensor": [[-1.81, 0.07, 0.03], [-0.02, -1.87, -0.02], [0.21, -0.25, -3.05]]}, {"site": "Cl1", "mean": -1.45, "tensor": [[-1.76, -0.89, -0.25], [-0.76, -1.33, -0.37], [-0.57, -0.74, -1.25]]}, {"site": "Cl2", "mean": -1.44, "tensor": [[-2.0, 0.43, -0.5], [0.52, -0.86, 0.04], [-0.85, 0.06, -1.47]]}, {"site": "Cl3", "mean": -1.45, "tensor": [[-1.35, -0.44, 0.18], [-0.3, -1.78, 0.06], [0.32, 0.08, -1.21]]}, {"site": "Cl4", "mean": -1.55, "tensor": [[-1.31, 0.29, -0.04], [0.52, -1.64, 0.05], [-0.1, 0.11, -1.69]]}, {"site": "Cl5", "mean": -1.39, "tensor": [[-0.77, 0.1, 0.01], [0.22, -1.57, 0.59], [-0.12, 0.7, -1.82]]}, {"site": "Cl6", "mean": -1.33, "tensor": [[-1.3, -0.46, 0.49], [-0.34, -1.08, 0.29], [0.6, 0.45, -1.62]]}, {"site": "Cl7", "mean": -1.21, "tensor": [[-0.8, -0.08, -0.11], [-0.04, -1.59, -0.28], [0.05, -0.68, -1.24]]}, {"site": "Cl8", "mean": -1.49, "tensor": [[-2.27, -0.15, 0.17], [0.03, -1.2, -0.13], [0.15, -0.21, -0.98]]}, {"site": "Cl9", "mean": -1.23, "tensor": [[-1.27, 0.37, 0.27], [0.42, -1.09, -0.29], [0.69, -0.37, -1.34]]}, {"site": "Cl10", "mean": -1.5, "tensor": [[-1.97, 0.38, 0.04], [-0.15, -1.98, -0.23], [0, -0.1, -0.54]]}], "infrared_active_frequencies_cm-1": [-16, 41, 48, 65, 73, 81, 85, 87, 89, 91, 97, 100, 108, 110, 118, 125, 130, 136, 142, 147, 150, 155, 163, 166, 169, 170, 171, 175, 180, 184, 186, 188, 191, 200, 205, 209, 211, 215, 217, 223, 241, 255, 457, 480, 555, 569, 575, 1133], "permittivity_that_each_adds": null, "other_optical_frequencies_cm-1": [39, 49, 65, 66, 70, 75, 80, 88, 93, 99, 114, 114, 119, 120, 121, 126, 131, 136, 145, 152, 154, 155, 166, 170, 173, 177, 180, 182, 185, 190, 194, 199, 203, 205, 211, 221, 225, 227, 235, 460, 482, 561, 576, 580, 1133], "highest_polar_longitudinal_frequency_cm-1": 1133}, "structure": {"cell": {"a": 8.578, "b": 8.668, "c": 12.06, "alpha": 84.41, "beta": 85.12, "gamma": 61.18}, "sites": [["Pr", "2i", 0.102, 0.2033, 0.5029], ["Pr", "2i", 0.1334, 0.7697, 0.7694], ["Pr", "2i", 0.2036, 0.1858, 0.9966], ["Pr", "2i", 0.2273, 0.429, 0.243], ["Pr", "2i", 0.3943, 0.9027, 0.2812], ["C", "2i", 0.1406, 0.1997, 0.3097], ["C", "2i", 0.1697, 0.1903, 0.1908], ["Cl", "1a", 0, 0, 0], ["Cl", "1f", 0.5, 0, 0.5], ["Cl", "2i", 0.0804, 0.8414, 0.2714], ["Cl", "2i", 0.1626, 0.3655, 0.7595], ["Cl", "2i", 0.1776, 0.5516, 0.0058], ["Cl", "2i", 0.2174, 0.8303, 0.5323], ["Cl", "2i", 0.2196, 0.46, 0.4777], ["Cl", "2i", 0.4007, 0.9053, 0.7766], ["Cl", "2i", 0.4573, 0.8274, 0.0524], ["Cl", "2i", 0.489, 0.4827, 0.7306]], "relaxed_in": "r²SCAN", "starting_structure": "a measured one from the Crystallography Open Database"}, "ground_state": {"method": "r²SCAN", "program": "our DFT code", "energy_above_hull_meV_per_atom": 0, "magnetic_order_without_4f_moments": "none"}, "notes_on_the_results": {"notes": ["The static permittivity is too unsure to count as a result. A polar vibration, at 16i cm⁻¹, is too near zero to tell whether the crystal would distort, since for such a vibration a real frequency under 20 cm⁻¹ can't be told from an imaginary one. From the electrons and the real vibrations alone, the static permittivity would be principal values of 9.90, 10.8 and 14.3, with a mean of 11.7. That leaves out a polar vibration that came out imaginary or at zero, so a real crystal's value may be far higher for a field along that vibration's dipole.", "The lowest optical vibration's kinetic energy is 72% Cl and 27% Pr, and the highest one's 100% C.", "By site, the lowest vibration's kinetic energy is 53% Cl1 and 22% Pr2.", "The structure's symmetry forbids piezoelectricity."]}, "run_times": {"this_property": ["Our DFT code, r²SCAN DFPT Γ-point phonons, permittivity and Born charges with their ground state (32 atoms, 24 k-points, 144-point k-mesh for the field's response in a reduced basis): 57 min on 16 vCPUs (AMD EPYC)."]}}